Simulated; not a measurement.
{"formula": "YMnSi", "space_group": "P4/nmm", "property": "electric field gradients and quadrupole couplings", "method": {"name": "r²SCAN", "program": "dft", "known_error": "In our tests on 74 crystals, none a known magnet or with a U, 83 quadrupole couplings lay typically 10% from the measured ones, but small ones can be far off, and in four salts with nearly degenerate d orbitals Fe's Mössbauer splittings were mostly 1.6 to 3 times too large."}, "notes": ["The gradients are for atoms at rest. Vzz is the tensor's principal value of largest size. A coupling is the size of eQVzz/h, for the isotope's tabulated quadrupole moment Q (Stone, IAEA, INDC(NDS)-0833, 2021).", "The gradients are those of the magnetic state, whose order, uneven filling of the orbitals or slight distortion can give a site a gradient or an asymmetry that the structure's symmetry forbids. Where it makes a site's atoms differ, the largest is given. An NQR line leaves out the hyperfine field of that order, which would split it.", "The remaining notes are on the crystal's structure and ground state.", "r²SCAN can give a metal moments that are too large, or that the real one lacks, and can choose the wrong order.", "r²SCAN's large moments on Mn made several metals' volumes over 5% too large in our tests."], "caution": "Some of these results are doubtful; see the notes after them.", "values": {"sites": {"Y": {"Vzz_1e21_V_per_m2": 0.66, "asymmetry": 0.0}, "Mn": {"Vzz_1e21_V_per_m2": 0.26, "asymmetry": 0.0, "Vzz_axis": "along c", "isotope": "55Mn", "quadrupole_coupling_size_MHz": 2.08, "highest_NQR_line_MHz": 0.623}, "Si": {"Vzz_1e21_V_per_m2": 0.63, "asymmetry": 0.0}}}, "structure": {"origin_choice": 2, "cell": {"a": 4.025, "c": 7.155}, "sites": [["Y", "2c", 0.25, 0.25, 0.3459], ["Mn", "2a", 0.75, 0.25, 0], ["Si", "2c", 0.25, 0.25, 0.78]], "relaxed_in": "r²SCAN", "starting_structure": "a calculated one from the Materials Project"}, "ground_state": {"method": "r²SCAN", "program": "dft", "energy_above_hull_meV_per_atom": 0, "magnetic_order": "antiferromagnetic"}, "notes_on_the_results": {"notes": ["By Löwdin's projections, Mn's d orbitals hold 5.59 electrons, and dxy + dx²−y² − (dxz + dyz)/2 − dz² is −0.02, with z along the axis of Vzz. These counts move charge from anions to cations, so they compare only between sites with like neighbours, and to about 0.03 electron. A positive imbalance makes Vzz more positive, but uneven p orbitals, which aren't counted, often outweigh it.", "At Y and Si, a coarser mesh of k-points may change the gradient by up to a quarter, or by 0.04 × 10²¹ V/m² where it is small."]}, "run_times": {"this_property": ["r²SCAN single point with electric field gradients, 2 runs (6 atoms, spin-polarised): 16 s (1,536 k-points) and 20 s (3,200 k-points) on 16 vCPUs (AMD EPYC).", "r²SCAN single point (6 atoms, 720 k-points, spin-polarised): 29 s on 4 vCPUs (AMD EPYC).", "Together these used 12 vCPU-minutes."]}}